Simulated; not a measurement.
{"formula": "V2W5Mo5", "space_group": "C2/m", "property": "electric field gradients and quadrupole couplings", "method": {"name": "r²SCAN", "program": "dft", "known_error": "In our tests on 74 crystals, 83 quadrupole couplings of various elements lay typically 10% from the measured ones, and within 25% four times in five, though small ones can be far off."}, "notes": ["The gradients are for atoms at rest. Vzz is the tensor's principal value of largest size. A coupling is the size of eQVzz/h, for the isotope's tabulated quadrupole moment Q (Stone, IAEA, INDC(NDS)-0833, 2021). A site's number counts its element's sites in the structure's order.", "Spin–orbit coupling is left out, which can move the gradients at and beside W. In our tests it moved some heavy elements' by next to nothing, and Bi's in Bi₂Se₃ by over half.", "We haven't compared a gradient at W1 and W3 with measurement, so the known error doesn't cover it."], "caution": "Some of these results are doubtful; see the notes after them.", "values": {"sites": {"V": {"Vzz_1e21_V_per_m2": -0.33, "asymmetry": 0.44, "Vzz_axis": "towards a neighbouring W", "isotope": "51V", "quadrupole_coupling_size_MHz": 0.417, "highest_NQR_line_MHz": 0.088}, "W1": {"Vzz_1e21_V_per_m2": 4.12, "asymmetry": 0.37}, "W2": {"Vzz_1e21_V_per_m2": null}, "W3": {"Vzz_1e21_V_per_m2": -2.27, "asymmetry": 0.2}, "Mo1": {"Vzz_1e21_V_per_m2": -1.34, "asymmetry": 0.93, "isotope": "95Mo", "quadrupole_coupling_size_MHz": 0.712, "highest_NQR_line_MHz": 0.191}, "Mo2": {"Vzz_1e21_V_per_m2": -0.62, "asymmetry": 0.97, "isotope": "95Mo", "quadrupole_coupling_size_MHz": 0.332, "highest_NQR_line_MHz": 0.088}, "Mo3": {"Vzz_1e21_V_per_m2": -0.79, "asymmetry": 0.94, "isotope": "95Mo", "quadrupole_coupling_size_MHz": 0.422, "highest_NQR_line_MHz": 0.113}}}, "structure": {"cell": {"a": 13.279, "b": 4.428, "c": 7.659, "beta": 125.21}, "sites": [["V", "4i", 0.1677, 0, 0.8365], ["W", "2a", 0, 0, 0], ["W", "4i", 0.083, 0, 0.4187], ["W", "4i", 0.2506, 0, 0.2487], ["Mo", "2d", 0, 0.5, 0.5], ["Mo", "4i", 0.3331, 0, 0.6682], ["Mo", "4i", 0.4139, 0, 0.0829]], "relaxed_in": "r²SCAN", "starting_structure": "a calculated one from the Alexandria database"}, "ground_state": {"method": "r²SCAN", "program": "dft", "energy_above_hull_meV_per_atom": 12, "magnetic_order": "none"}, "notes_on_the_results": {"notes": ["In 10²¹ V/m², Vzz comes out as −1.06 (asymmetry 0.79) at W2. That isn't given as a value, since it changes much with the k-points.", "At V, a coarser mesh of k-points changes the gradient by 18%.", "By Löwdin's projections, V's d orbitals hold 3.90 electrons, and dxy + dx²−y² − (dxz + dyz)/2 − dz² is −0.02, with z along the axis of Vzz. These counts move charge from anions to cations, so they compare only between sites with like neighbours, and to about 0.03 electron. A positive imbalance makes Vzz more positive, but uneven p orbitals, which aren't counted, often outweigh it.", "At W1, W3, Mo1, Mo2 and Mo3, a coarser mesh of k-points may change the gradient by up to a quarter, or by 0.04 × 10²¹ V/m² where it is small.", "Where the asymmetry is near 1, Vzz's sign and axis say little."]}, "run_times": {"this_property": ["r²SCAN single point with electric field gradients, 2 runs (12 atoms): 14 s (540 k-points) and 27 s (1,080 k-points) on 16 vCPUs (AMD EPYC).", "r²SCAN single point (12 atoms, 540 k-points): 22 s on 16 vCPUs (AMD EPYC).", "Together these used 17 vCPU-minutes."]}}